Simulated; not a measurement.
{"formula": "Li2AgI3", "space_group": "Cc", "property": "orbital make-up of the electronic states", "method": {"name": "r²SCAN+rVV10, with Löwdin's projections of the states", "program": "our DFT code", "known_error": "In our tests on 61 crystals, our DFT code and VASP agreed within 0.05 eV on a centre and 1 point on a share nine times in ten, but another choice of orbitals often changes a share by 10 to 60% of itself, and typically moves a centre by 0.1 eV, or by 0.3 for an early metal's d and 0.7 for a metal's p."}, "notes": ["Our DFT code projects the states on free atoms' orbitals, made orthogonal by Löwdin's method, and our own script averages over energy, so counts and shares are approximate.", "A shell's centre is the mean energy of the middle 80% of its filled states, over all its element's atoms, and its marks are the means around their 10% and 90% points. Its count includes its share of the bonds, so a formally empty shell has one too.", "Energies are from the valence-band top, and states are counted down to −12 eV, or −17 for I 5p. A shell may have gaps between its marks, so its centre is a mean and needn't be a level. Weight in a distant band can pull a mark far out, and the centre too.", "The shares of the highest filled and the lowest empty state are means over any states that are degenerate with them. Those within 0.3 eV can differ, since a flatter band nearby can outweigh that state.", "These states are calculated without spin–orbit coupling, which would split I 5p.", "The remaining notes are on the crystal's structure and ground state.", "r²SCAN+rVV10 puts Cu's and Ag's filled d levels too high, so such a compound's gap is typically 1 to 2 eV too narrow, and can close.", "With spin–orbit coupling a gap in r²SCAN+rVV10 is usually too narrow, so it needn't be nearer the real one than the gap without."], "caution": "Some of these results are doubtful; see the notes after them.", "structure": {"cell": {"a": 7.826, "b": 13.567, "c": 7.848, "beta": 109.5}, "sites": [["Li", "4a", 0, 0.0825, 0], ["Li", "4a", 0.0029, 0.2489, 0.5003], ["Ag", "4a", 0.0027, 0.4144, 0.0022], ["I", "4a", 0.3715, 0.0874, 0.1191], ["I", "4a", 0.374, 0.2557, 0.6299], ["I", "4a", 0.3864, 0.4165, 0.1298]], "relaxed_in": "r²SCAN+rVV10", "starting_structure": "a calculated one from the Alexandria database"}, "values": {"filled_shells": {"Ag 4d": {"electrons_per_atom": 10.0, "centre_eV": -2.45, "lower_mark_eV": -3.3, "upper_mark_eV": -0.7}, "I 5p": {"electrons_per_atom": 5.6, "centre_eV": -1.77, "lower_mark_eV": -3.2, "upper_mark_eV": -0.5}}, "shares_within_0.3_eV_of_the_valence_band_top_percent": {"I 5p": 73, "Ag 4d": 26, "the rest": 2}, "shares_within_0.3_eV_of_the_conduction_band_bottom_percent": {"I 5p": 9, "the rest": 91}, "shares_of_the_highest_filled_state_percent": {"I 5p": 74, "Ag 4d": 25, "the rest": 1}, "shares_of_the_lowest_empty_state_percent": {"I 5p": 5, "the rest": 95}}, "ground_state": {"method": "r²SCAN+rVV10", "program": "our DFT code", "energy_above_hull_meV_per_atom": 10, "magnetic_order": "none"}, "notes_on_the_results": {"notes": ["The rest of the states lies in shells that aren't named, such as most elements' outer s, or in no orbital, as between the atoms. At the conduction-band bottom it is so large that the named shells are a poor description. Most metals' empty p shells aren't projected on, so their neighbours' counts and shares take in part of that weight."]}, "run_times": {"this_property": ["Our DFT code, r²SCAN+rVV10 single point with density of states (12 atoms, 4×4×4 k-mesh, 648-point k-mesh for the density of states): 1.8 min on 16 vCPUs (Intel Xeon)."]}}